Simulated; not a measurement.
{"film": "Ru", "face": "Ru(10-11)", "precursor": "Ru(acac)3", "co_reactants": ["H2O"], "abbreviations": {"Hacac": "acetylacetone (enol), C5H8O2", "acac": "acetylacetonate, C5H7O2"}, "about": "A calculated cycle of thermal atomic layer deposition (ALD), in growth on one face of the film itself, so it says nothing of nucleation on another material. Its values are calculated, and use a measurement only where they say so. The precursor and the process may never have been tried, and volatility wasn't calculated. * marks an adsorbed species, (g) a gas and (s) a solid. Formulas show which atoms are joined, and no multiple bonds.", "caveat": "In rev-vdW-DF2's tests of this slab with Cl, CO and an adatom, a finer k-mesh than the energies' moved an energy of adsorption by up to 0.02 eV (1.0%), a wider cell (where the site was the same) by 0.008 eV (0.4%), and more held layers by 0.09 eV (4.8%), where the percentages are of those energies' mean size.", "series": ["Thermal ALD on Ru(10-11) with H2O, in which the metal's precursor changes", "Thermal ALD on Ru(10-11) from Ru(acac)3, in which the co-reactant changes", "Thermal ALD from Ru(acac)3 and H2O, in which the film or its face changes"], "conditions": "Ru(acac)3 at 10 Pa for 2 s, then H2O at 100 Pa for 10 s, each followed by 5 s in vacuum.", "method": {"slab": "The slab was cut from the crystal at rev-vdW-DF2's lattice (a = 2.711, c = 4.276 Å), and is 6.5 Å thick, with its lowest 50% of atoms held. In rev-vdW-DF2 its surface energy is 10% above that of the lowest face that was tried, (0001).", "dft": "Plane-wave PAW DFT in our DFT code. Each adsorbed fragment and each step was calculated alone on a slab about 11 to 14 Å wide. Learned potentials proposed poses and paths, and rev-vdW-DF2 gave the structures and the adsorbates' harmonic vibrations. r²SCAN+rVV10, optB88-vdW and RPBE are single points on those. optB88-vdW is close kin to rev-vdW-DF2, so their agreement shows little. RPBE has no dispersion, and can leave a molecule unbound on those structures, which acts as a false barrier to its landing, so its kinetics means little for bulky precursors.", "network": "The steps were listed by rule: the loss of each ligand, the scissions of small fragments, chosen transfers of H and of ligands, and the ways to volatile products. A step outside that list may be faster. A metal complex or silane that any of our cycles doses is taken only in the pose in which it lands, even where a step makes it on the face. Some have a form that is lower by 0.2 to about 2 eV, so such a step can be far too slow. A larger ligand breaks down only by the one or two routes that a rough search with the learned potential PET-MAD found easiest, and takes H in one order. That choice matters: for one Ru precursor, adding other cycles' carbon fragments cut the growth 7 to 600 times, and the precursor's own deposition thousands of times.", "rates": "Harmonic transition-state theory, on the adsorbates' own modes less a saddle's lowest, with those under 50 cm⁻¹ raised to that, and ideal gases with their full entropy. There's no tunnelling, and equivalent paths count once. Diffusion and a molecule's landing in its adsorbed state are assumed to have no barrier. An atom joins or leaves a solid, with no barrier, as a bare adatom. On a flat face a lone one usually lies well above the solid, so the last ligand may leave more easily at a real step or island. A metal atom can also do so with one of the face's O, as at a kink, and in a further run with one halogen. Either can give etching, which may or may not be real. Where DFT's layers of a compound film's own elements, or of Al or Zn, gather into islands, atoms also pass straight between those and the solids, which can speed etching as well as growth, though a step's values are a lone adatom's. Other atoms first have to leave theirs.", "simulation": "Our own mean-field rate equations, with 15 sites a nm² and nothing fitted to measurements, ran from the clean face for up to 100 cycles. Residues can go on building up for thousands, so even a growth that isn't marked as still changing may later fall, or stop. By-products never return, one with a metal, Si or B but no C or H leaves no faster than its vapour pressure in that functional allows (where it isn't also a reactant, and the calculated solids and 100 Pa of O2 can make it up; RPBE's is often many powers of ten above the others', and can give false etching), and the face keeps its structure. In a cycle, residues stay on top and block the face, and a solid that their chemical potentials favour is only noted. The precursor was also run by itself, on the steps that all its cycles on this face share, and once more with its metal's carbides, nitrides, oxides and phosphides free to grow and one atomic layer of the film within reach. Any carbon of its own can also become graphite, with no barrier, in a third such run, and in no other. In those three its own O, and its N except on a nitride, are crowded as its other fragments are. No other solid has a surface of its own, so the model can miss the growth of an oxide that ends a real window. The cycles ended sooner only where they repeated exactly, or were very slow to integrate. Any others are marked as still changing if their deposit varied by over 5% plus 0.005 atoms a nm² in the last 30, unless they swing. A swing's mean can depend on the time steps. Bare foreign adatoms that are under 1e-20 a site name no solid, unless the face also holds islands of them, or bare carbon chains.", "crowding": "A fragment's binding weakens as in DFT's layers of it, or of one with the same two or more atoms other than H, and steeply beyond the densest, which a small cell can make too sharp for a large ligand. Any other, and NH3, is raised by the layer's spreading pressure times its van der Waals footprint, and if it's volatile by at most its binding. Any attraction in DFT's layers is left out, unless single atoms gather into islands. A gas with a calculated vapour pressure counts as volatile above 1e-4 Pa, a sharp switch that can itself start or stop the growth. Only this cycle's own layers lend their curves, so another cycle on this face may crowd the same fragment differently. A molecule that may lie on top of the layer takes almost no room, so one that evaporates slowly can pile up past a layer. A metal complex's saddle is raised as its reactants are, and any other by the mean of its two sides. There are no hydrogen bonds between unlike species, so NH3 and H2O are hindered too much. In 5678 of our rev-vdW-DF2 calculations of a fragment or a saddle in a layer of another, made after this rule was chosen, the mean rise was 0.52 eV, and 0.80 eV by this rule, whose mean error was 0.50 eV (77% of the rises' mean size). 40% of those layers were of O, CO, Cl or F, and 75% on pure metals. A full layer can jam, since a step's products need their whole size in it, which can give a false lack of growth. Growth can be very sensitive to those sizes: making one residue 7% smaller cut one cycle's a hundredfold, and giving fragments that differ only in H their own sizes, in place of one, moved some onsets by over 200 K, in several functionals alike. The model also assumes that H crowds only H, that bare metal atoms crowd only each other, that a co-reactant's own O, N, halogen, Si, B, Al or Zn species crowd only each other (but for O beside a halide or oxide precursor), and that all the rest crowd each other. In DFT's layers those groups do crowd each other. The assumption stands in for a real layer's defects and for reactions on top of it, so the groups' amounts can add up to more than a real face holds. One further run has a single group. Where a layer was calculated in two cells, and its lone fragment binds more strongly in the wider one than in the narrower, that gain is left out, as is any smaller repulsion."}, "checks_against_measurements": ["This model missed our pass mark against published processes (70% of each outcome right, and temperatures within 50 K, better than guessing their median and 75% in order). So did an earlier version, whose cases guided its changes. It ran at its own doses, on flat faces, and is fitted to no case, but wasn't built blind to any. Growth counted, self-limited or not, at any temperature that the paper tried, unless one foreign solid stayed favoured. The figures are rev-vdW-DF2's. Its new cases are too few for a pass. Of 6 processes that grew the metal, it grew it in 3, but all of those are just old cases with one more dose. In 6 that grew an oxide or a nitride, it grew no metal, but nothing else either. For 7 precursors, its temperatures of decomposition were a mean 219 K from the published ones (42% of the absolute temperature; +162 K with its sign), or 120 K (23%; +40 K) if their carbon can become graphite, against 85 K for guessing their median. Many of the published ones are only upper bounds, and one is disputed. On the old cases, which are no test of the changes, it grew the metal in 19 of the 24 that did (RPBE in 4, and rev-vdW-DF2 in 2 if every adsorbate crowds every other), and wrongly in 3 of the 11 that didn't. It was off by 78 K (16%; +58 K) in 18 lowest reported temperatures of growth, against 47 K for guessing, and by 267 K (50%; +255 K) in 8 of decomposition, or 126 K (24%; +37 K) with graphite, against 86 K. Temperatures outside 50 to 650 °C count as those ends, and without graphite 9 of the 15 precursors didn't decompose below 650 °C. Most of the processes that grew the metal burn the ligands of Ru, Rh or Ir, and none confirms the model's growth from a chloride, or of a silicide or an aluminide.", "The model also missed our pass mark on published processes for Co, Cu, Ni, Pt, W and four nitrides, with no silicide or aluminide among them. They were listed beforehand, but the model was then changed after runs on closely related cycles, and a few weren't calculated. In rev-vdW-DF2 it grew the metal in 13 of 15 that did (7 if every adsorbate crowds every other, and 4 in RPBE), though two of those were only a Cu precursor's own decomposition. The count stayed at 13 until more of nitrogen's steps were added, which made it 14, but that came after these results had been seen, so the gain is no test. It grew the metal in just 2 of 12 more that had been set aside as poorer tests. It grew a conducting nitride in 2 of 10 that did, and only from 450 °C. Of 28 that gave an oxide, another nitride or nothing, it wrongly grew the conductor in 11 (4 with that crowding), and nothing in 14. With O₂ or O₃ as the only co-reactant, all 12 processes of Co, Cu, Ni and W really gave oxides, but it gave the metal in 7. It was off by a mean 122 K (23% of the absolute temperature; +89 K with its sign) in 11 lowest reported temperatures of growth, most of all on the nitrides, against 79 K for guessing their median. In 11 temperatures of decomposition, many only bounds and none on Cu or Ni, it was off by 264 K (51%; +264 K), or 135 K (26%; +84 K) with graphite, against 66 K. Those figures count as 650 °C the 2 that didn't grow below that, and the 7 that didn't decompose (1 with graphite).", "Against the tabulated enthalpies of 26 whole reactions of 12 precursors (halides, carbonyls and RuO₄), for each molecule of precursor, the mean absolute error was 1.57 eV (47% of the mean size) in rev-vdW-DF2, 1.59 (47%) in r²SCAN+rVV10, 1.94 (57%) in optB88-vdW and 1.76 (52%) in RPBE. Every one was too far uphill in every method, so the methods' spread doesn't show this error. VASP repeated three of them in all but RPBE, and was a further 0.05 to 0.36 eV uphill (2% to 13% of the error). In rev-vdW-DF2, 93 differences between them of over 0.3 eV (5.1 on average) were 15% off, and 95% had the right sign. So rev-vdW-DF2 missed our pass mark (0.5 eV and 15%). For 3 that burn two precursors' ligands, the mean absolute error was 5.53 eV (8.9% of the mean size) in rev-vdW-DF2, 4.46 (7.1%) in r²SCAN+rVV10, 5.67 (9.1%) in optB88-vdW and 4.88 (7.8%) in RPBE. So rev-vdW-DF2 missed our pass mark (the same).", "Against 15 barriers of small molecules on Ru, Rh, Ir and NiAl, derived from measurements (three are those of functionals that match molecular beams, one of them RPBE), the mean absolute error was 0.41 eV (46% of the mean size) in rev-vdW-DF2, 0.50 (55%) in r²SCAN+rVV10, 0.35 (39%) in optB88-vdW and 0.16 (18%) in RPBE. On average rev-vdW-DF2 put the 7 from the gas 0.56 eV (77%) too low, the 5 splittings on the surface 0.29 eV (31%) too low and the 3 recombinations 0.28 eV (22%) too high. In rev-vdW-DF2, 29 differences between them of over 0.2 eV (0.87 on average) were 58% off, and 86% had the right sign. So rev-vdW-DF2 missed our pass mark (0.2 eV and 25%, with differences under 50% off and 85% right in sign). RPBE met it. Trends between faces are barely tested. No measured case had a halogen, a precursor or a large ligand, or was on Mo or a silicide.", "Against 9 binding energies of H, O and small molecules on Ru, Rh and Ir, derived from measurements, the mean absolute error was 0.33 eV (29% of the mean size) in rev-vdW-DF2, 0.49 (43%) in r²SCAN+rVV10, 0.33 (29%) in optB88-vdW and 0.29 (25%) in RPBE. In rev-vdW-DF2, all of them were too strong. RPBE's error is mostly that of NH₃ and two alkanes, which it binds too weakly or not at all. In rev-vdW-DF2, 7 differences between them of over 0.2 eV (0.61 on average) were 25% off, and 100% had the right sign. So rev-vdW-DF2 missed our pass mark (0.2 eV and 25%, with differences under 50% off and 85% right in sign). Trends between faces are barely tested. No measured case had a halogen, a precursor or a large ligand, or was on Mo or a compound."], "this_network": {"fragments": 63, "steps": {"with a saddle": 88, "with no saddle on their lowest proposed path": 2, "with an estimated top": 2}, "layers": 11}, "how_steps_are_given": "Each functional's list is the reaction energy and the barrier (electronic, in eV), and log10 of the rate constant per second at 200, 300 and 400 °C. All are for the bare face, and count from reactants that lie apart, so crowding changes them. A rate is the constant times each reactant's coverage, and a landing's is for one site at its dose's pressure. The bonds and the prefactor are rev-vdW-DF2's, and the prefactor goes with the electronic barrier at 300 °C. The lists of fastest steps rank only scissions, chosen transfers and desorption, and not additions or most other reverse steps, which may be faster.", "cycle": {"simulation": "rev-vdW-DF2's at 350 °C", "outcome": "self-limited growth", "its last cycle's balance for each Ru atom, to two figures, without traces but with side reactions, which an endless supply of gas can make huge": "Ru(acac)3(g) + 16 H2O(g) → Ru(s) + 6.9 CO2(g) + 8.1 CO(g) + 26 H2(g)", "route": "One closed route along that cycle's net flows, for one unit of Ru. Others run beside it, so its net reaction needn't be the balance.", "net": {"reaction": "Ru(acac)3(g) + 24 H2O(g) → Ru(s) + 15 CO2(g) + 69/2 H2(g)", "electronic energy, and free energy at 200, 300 and 400 °C with each gas at 1 bar, in eV": {"rev-vdW-DF2": [12.68, -6.7, -9.42, -12.24], "r²SCAN+rVV10": [15.95, -3.43, -6.15, -8.97], "optB88-vdW": [11.66, -7.72, -10.45, -13.26], "RPBE": [10.31, -9.07, -11.79, -14.61]}, "agreement": "The functionals agree on the sign at 300 °C, where they differ by up to 5.64 eV, or 60% of its mean size.", "by_other_methods": {"about": "Enthalpy at 298 K, partly from measurement. The gases and the solid's free atoms are in each method, in Gaussians, with rev-vdW-DF2's vibrations. The atoms condense by their elements' measured enthalpies of sublimation (CRC Handbook, 2000), and a compound forms from its elements in rev-vdW-DF2. It has no spin–orbit coupling, whose lowering of a heavy atom would put deposition further downhill. No rate or simulation uses it. Against the tabulated enthalpies of 12 reductions of gaseous halides and oxides by H₂, the mean absolute error was 0.46 eV (20% of the mean size) in ωB97M-V, 0.55 (23%) in ωB97M(2) and 0.35 (15%) in CCSD(T). So ωB97M-V missed our pass mark (0.5 eV and 15%). On the 26 reactions by which the slabs' methods were checked, the mean absolute error was 0.72 eV (21% of the mean size) in ωB97M-V, 0.85 (25%) in ωB97M(2) and 0.32 (9.4%) in CCSD(T). On the 3 that burn ligands, the mean absolute error was 1.68 eV (2.7% of the mean size) in ωB97M-V, 1.68 (2.7%) in ωB97M(2) and 0.32 (2.1%) in CCSD(T) (on the 1 that gave a value). No scored case had Rh or Ir.", "enthalpy_at_25_°C_eV": {"ωB97M-V": 10.87, "ωB97M(2)": 10.04}}}, "doses": [{"dose": "Ru(acac)3", "sum": "Ru(acac)3(g) + 6 O* → Ru(s) + 6 CO2(g) + 3 CHCC* + 9 H2(g)", "steps": [{"step": "Ru(acac)3(g) → Ru(acac)3*", "rev-vdW-DF2": [-5.55, 0.0, 3.6, 3.6, 3.5], "r²SCAN+rVV10": [-6.45, 0.0, 3.6, 3.6, 3.5], "optB88-vdW": [-5.32, 0.0, 3.6, 3.6, 3.5], "RPBE": [-0.76, 0.0, 1.8, 0.2, -0.9]}, {"step": "Ru(acac)3* → Ru(CH3C(O)CHC(CH2)O)(acac)2* + H*", "rev-vdW-DF2": [-0.68, 0.08, 12.5, 12.6, 12.6], "r²SCAN+rVV10": [-0.75, 0.09, 12.4, 12.5, 12.5], "optB88-vdW": [-0.67, 0.11, 12.2, 12.3, 12.4], "RPBE": [-0.65, 0.13, 12.0, 12.1, 12.2], "bonds_at_the_saddle": "C–H 1.44 Å", "log10_prefactor": 13.3}, {"step": "Ru(CH3C(O)CHC(CH2)O)(acac)2* → Ru(acac)2* + CH3C(O)CHC(CH2)O*", "rev-vdW-DF2": [-0.72, 1.1, 2.3, 4.3, 5.7], "r²SCAN+rVV10": [-0.7, 1.15, 1.7, 3.9, 5.4], "optB88-vdW": [-0.5, 1.1, 2.3, 4.3, 5.7], "RPBE": [-0.28, 0.94, 4.0, 5.7, 7.0], "bonds_at_the_saddle": "Ru–O 2.45 Å", "log10_prefactor": 14.0}, {"step": "Ru(acac)2* → Ru(CH3C(O)CHC(CH2)O)(acac)* + H*", "rev-vdW-DF2": [-0.72, 0.08, 12.0, 12.0, 12.0], "r²SCAN+rVV10": [-0.94, 0.0, 13.0, 13.1, 13.1], "optB88-vdW": [-0.67, 0.16, 11.2, 11.3, 11.4], "RPBE": [-0.39, 0.41, 8.5, 9.1, 9.5], "bonds_at_the_saddle": "C–H 1.41 Å", "log10_prefactor": 12.7}, {"step": "Ru(CH3C(O)CHC(CH2)O)(acac)* → Ru(acac)* + CH3C(O)CHC(CH2)O*", "rev-vdW-DF2": [-0.5, 1.49, 0.1, 2.8, 4.7], "r²SCAN+rVV10": [-0.37, 1.6, -1.1, 1.8, 3.8], "optB88-vdW": [-0.53, 1.46, 0.3, 3.0, 4.9], "RPBE": [-0.89, 1.07, 4.5, 6.4, 7.8], "bonds_at_the_saddle": "Ru–O 2.93 Å", "log10_prefactor": 15.8}, {"step": "Ru(acac)* → Ru(CH3C(O)CHC(CH2)O)* + H*", "rev-vdW-DF2": [-0.56, 0.2, 11.9, 12.1, 12.2], "r²SCAN+rVV10": [-0.67, 0.14, 12.6, 12.7, 12.7], "optB88-vdW": [-0.4, 0.34, 10.5, 10.9, 11.2], "RPBE": [-0.41, 0.31, 10.8, 11.1, 11.4], "bonds_at_the_saddle": "C–H 1.49 Å", "log10_prefactor": 13.9}, {"step": "Ru(CH3C(O)CHC(CH2)O)* → Ru* + CH3C(O)CHC(CH2)O*", "rev-vdW-DF2": [-0.29, 0.74, 5.7, 7.0, 7.9], "r²SCAN+rVV10": [-0.27, 0.74, 5.7, 7.0, 7.9], "optB88-vdW": [-0.32, 0.74, 5.8, 7.1, 8.0], "RPBE": [-0.18, 0.8, 5.1, 6.5, 7.5], "bonds_at_the_saddle": "Ru–O 2.81 Å", "log10_prefactor": 13.5}, {"step": "CH3C(O)CHC(CH2)O* → CH2C(O)CHC(CH2)O* + H*", "times": "3", "rev-vdW-DF2": [-0.51, 0.26, 11.1, 11.4, 11.6], "r²SCAN+rVV10": [-0.65, 0.2, 11.8, 12.0, 12.1], "optB88-vdW": [-0.42, 0.36, 10.1, 10.6, 10.9], "RPBE": [-0.29, 0.44, 9.2, 9.8, 10.3], "bonds_at_the_saddle": "C–H 1.43 Å", "log10_prefactor": 13.7}, {"step": "CH2C(O)CHC(CH2)O* → CH2C(O)CHC(CH)O* + H*", "times": "3", "rev-vdW-DF2": [0.13, 0.85, 5.8, 7.1, 8.1], "r²SCAN+rVV10": [0.07, 0.87, 5.7, 7.0, 8.0], "optB88-vdW": [0.28, 0.98, 4.5, 6.0, 7.1], "RPBE": [0.34, 1.03, 3.9, 5.5, 6.7], "bonds_at_the_saddle": "C–H 1.60 Å", "log10_prefactor": 14.6}, {"step": "CH2C(O)CHC(CH)O* → CH2C(O)CHC(C)O* + H*", "times": "3", "rev-vdW-DF2": [-0.41, 0.46, 9.4, 10.2, 10.7], "r²SCAN+rVV10": [-0.53, 0.46, 9.4, 10.1, 10.6], "optB88-vdW": [-0.31, 0.49, 9.1, 9.9, 10.4], "RPBE": [-0.37, 0.21, 12.1, 12.3, 12.5], "bonds_at_the_saddle": "C–H 1.53 Å", "log10_prefactor": 14.2}, {"step": "CH2C(O)CHC(C)O* → CH2C(CH)O* + CCO*", "times": "3", "rev-vdW-DF2": [0.07, 1.1, 3.1, 5.1, 6.5], "r²SCAN+rVV10": [0.18, 1.29, 1.1, 3.4, 5.1], "optB88-vdW": [-0.02, 1.06, 3.5, 5.4, 6.8], "RPBE": [-0.39, 0.83, 6.0, 7.5, 8.6], "bonds_at_the_saddle": "C–C 2.11 Å", "log10_prefactor": 14.8}, {"step": "CH2C(CH)O* → CH2C(C)O* + H*", "times": "3", "rev-vdW-DF2": [-0.49, 0.4, 10.2, 10.8, 11.2], "r²SCAN+rVV10": [-0.64, 0.34, 10.8, 11.3, 11.6], "optB88-vdW": [-0.34, 0.51, 9.0, 9.8, 10.3], "RPBE": [-0.38, 0.38, 10.4, 11.0, 11.4], "bonds_at_the_saddle": "C–H 1.48 Å", "log10_prefactor": 14.3}, {"step": "CH2C(C)O* → CCO* + CH2*", "times": "3", "rev-vdW-DF2": [-0.26, 0.67, 7.8, 9.0, 9.8], "r²SCAN+rVV10": [-0.2, 0.8, 6.5, 7.8, 8.8], "optB88-vdW": [-0.26, 0.69, 7.6, 8.8, 9.6], "RPBE": [-0.56, 0.44, 10.3, 11.0, 11.5], "bonds_at_the_saddle": "C–C 1.96 Å", "log10_prefactor": 14.9}, {"step": "CCO* → CO* + C*", "times": "6", "rev-vdW-DF2": [-0.98, 0.49, 8.1, 8.9, 9.5], "r²SCAN+rVV10": [-1.14, 0.44, 8.6, 9.3, 9.8], "optB88-vdW": [-0.84, 0.61, 6.8, 7.8, 8.6], "RPBE": [-0.78, 0.59, 7.0, 8.0, 8.7], "bonds_at_the_saddle": "C–C 1.67 Å", "log10_prefactor": 13.2}, {"step": "CO* + O* → CO2*", "times": "6", "rev-vdW-DF2": [1.28, 1.52, -3.3, -0.5, 1.5], "r²SCAN+rVV10": [1.24, 1.58, -4.0, -1.0, 1.0], "optB88-vdW": [1.27, 1.46, -2.7, 0.1, 2.0], "RPBE": [1.4, 1.51, -3.2, -0.4, 1.6], "bonds_at_the_saddle": "C–O 1.68 Å", "log10_prefactor": 12.9}, {"step": "CO2* → CO2(g)", "times": "6", "rev-vdW-DF2": [0.86, 0.86, 7.4, 9.0, 10.1], "r²SCAN+rVV10": [1.14, 1.14, 4.4, 6.5, 8.0], "optB88-vdW": [0.79, 0.79, 8.1, 9.6, 10.6], "RPBE": [-0.15, 0.0, 13.0, 13.1, 13.1], "log10_prefactor": 16.5}, {"step": "CH2* → CH* + H*", "times": "3", "rev-vdW-DF2": [-0.92, 0.11, 12.5, 12.6, 12.7], "r²SCAN+rVV10": [-1.02, 0.1, 12.6, 12.7, 12.8], "optB88-vdW": [-0.86, 0.16, 12.0, 12.2, 12.3], "RPBE": [-0.84, 0.17, 11.9, 12.1, 12.2], "bonds_at_the_saddle": "C–H 1.45 Å", "log10_prefactor": 13.6}, {"step": "CH* + C* → CHC*", "times": "3", "rev-vdW-DF2": [1.05, 1.58, -3.8, -0.8, 1.3], "r²SCAN+rVV10": [1.2, 1.72, -5.2, -2.0, 0.2], "optB88-vdW": [0.97, 1.55, -3.5, -0.6, 1.4], "RPBE": [0.96, 1.52, -3.1, -0.3, 1.7], "bonds_at_the_saddle": "C–C 1.92 Å", "log10_prefactor": 13.1}, {"step": "CHC* + C* → CHCC*", "times": "3", "rev-vdW-DF2": [0.85, 1.76, -5.8, -2.5, -0.2], "r²SCAN+rVV10": [0.99, 1.86, -6.8, -3.3, -0.9], "optB88-vdW": [0.73, 1.76, -5.8, -2.5, -0.2], "RPBE": [0.79, 1.75, -5.6, -2.3, -0.1], "bonds_at_the_saddle": "C–C 1.82 Å", "log10_prefactor": 13.0}, {"step": "2 H* → H2*, with no saddle by assumption", "times": "9", "note": "Many starts of H2* fell apart as they relaxed on the learned potential PET-MAD, so the simulation lets it split and rejoin with no saddle, beside any path that has one. DFT didn't test that.", "reaction_energy_eV": {"rev-vdW-DF2": 0.81, "r²SCAN+rVV10": 0.92, "optB88-vdW": 0.74, "RPBE": 0.74}}, {"step": "H2* → H2(g)", "times": "9", "rev-vdW-DF2": [0.53, 0.53, 9.0, 9.9, 10.5], "r²SCAN+rVV10": [0.68, 0.68, 7.4, 8.6, 9.4], "optB88-vdW": [0.47, 0.47, 9.6, 10.4, 10.9], "RPBE": [0.32, 0.32, 11.3, 11.8, 12.1], "log10_prefactor": 14.6}, {"step": "Ru* → Ru(s)", "reaction_energy_eV": {"rev-vdW-DF2": -0.82, "r²SCAN+rVV10": -0.86, "optB88-vdW": -0.75, "RPBE": -0.7}}]}, {"dose": "H2O", "sum": "3 CHCC* + 24 H2O(g) → 9 CO2(g) + 51/2 H2(g) + 6 O*", "steps": [{"step": "CHCC* → CHC* + C*", "times": "3", "rev-vdW-DF2": [-0.85, 0.91, 3.7, 5.3, 6.5], "r²SCAN+rVV10": [-0.99, 0.87, 4.2, 5.7, 6.8], "optB88-vdW": [-0.73, 1.04, 2.4, 4.3, 5.6], "RPBE": [-0.79, 0.96, 3.2, 4.9, 6.1], "bonds_at_the_saddle": "C–C 1.82 Å", "log10_prefactor": 13.4}, {"step": "H2O(g) → H2O*", "times": "24", "rev-vdW-DF2": [-0.65, 0.0, 5.3, 5.2, 5.2], "r²SCAN+rVV10": [-0.78, 0.0, 5.3, 5.2, 5.2], "optB88-vdW": [-0.66, 0.0, 5.3, 5.2, 5.2], "RPBE": [-0.26, 0.0, 5.3, 5.2, 5.1]}, {"step": "CHC* → CH* + C*", "times": "3", "rev-vdW-DF2": [-1.05, 0.52, 7.7, 8.6, 9.2], "r²SCAN+rVV10": [-1.2, 0.52, 7.7, 8.6, 9.2], "optB88-vdW": [-0.97, 0.58, 7.0, 8.1, 8.8], "RPBE": [-0.96, 0.55, 7.3, 8.3, 9.0], "bonds_at_the_saddle": "C–C 1.92 Å", "log10_prefactor": 13.2}, {"step": "CH* → C* + H*", "times": "3", "rev-vdW-DF2": [-0.12, 0.9, 5.1, 6.6, 7.6], "r²SCAN+rVV10": [-0.23, 0.88, 5.3, 6.8, 7.8], "optB88-vdW": [-0.03, 1.01, 4.0, 5.7, 6.8], "RPBE": [-0.03, 0.97, 4.4, 6.0, 7.1], "bonds_at_the_saddle": "C–H 1.47 Å", "log10_prefactor": 14.5}, {"step": "2 H* → H2*, with no saddle by assumption", "times": "51/2", "values": "as above"}, {"step": "H2* → H2(g)", "times": "51/2", "values": "as above"}, {"step": "CO2* → CO2(g)", "times": "9", "values": "as above"}, {"step": "H2O* + O* → 2 OH*", "times": "24", "rev-vdW-DF2": [-0.23, 0.38, 8.0, 8.6, 9.0], "r²SCAN+rVV10": [-0.36, 0.35, 8.3, 8.8, 9.2], "optB88-vdW": [-0.21, 0.35, 8.3, 8.8, 9.2], "RPBE": [0.07, 0.53, 6.4, 7.3, 7.9], "bonds_at_the_saddle": "O–H 1.05 Å, H–O 1.48 Å", "log10_prefactor": 11.9}, {"step": "OH* → H* + O*", "times": "48", "rev-vdW-DF2": [-0.59, 0.73, 6.9, 7.9, 8.7], "r²SCAN+rVV10": [-0.61, 0.83, 5.9, 7.1, 8.0], "optB88-vdW": [-0.55, 0.77, 6.4, 7.6, 8.4], "RPBE": [-0.6, 0.74, 6.8, 7.8, 8.6], "bonds_at_the_saddle": "O–H 1.35 Å", "log10_prefactor": 14.4}, {"step": "C* + O* → CO*", "times": "9", "rev-vdW-DF2": [0.78, 2.29, -10.9, -6.7, -3.7], "r²SCAN+rVV10": [0.95, 2.45, -12.6, -8.1, -4.9], "optB88-vdW": [0.69, 2.28, -10.8, -6.6, -3.6], "RPBE": [0.52, 2.25, -10.5, -6.4, -3.4], "bonds_at_the_saddle": "C–O 1.76 Å", "log10_prefactor": 13.4}, {"step": "CO* + O* → CO2*", "times": "9", "values": "as above"}]}]}, "competing_reactions": {"fastest_steps_of_each_reactant_and_ligand": {"Ru(acac)3*": [{"step": "Ru(acac)3* → Ru(CH3C(O)CHC(CH2)O)(acac)2* + H*", "values": "as above"}, {"step": "Ru(acac)3* → Ru(acac)2* + acac*", "rev-vdW-DF2": [-0.85, 0.5, 7.7, 8.7, 9.4], "r²SCAN+rVV10": [-0.81, 0.67, 5.9, 7.3, 8.2], "optB88-vdW": [-0.61, 0.43, 8.5, 9.3, 9.9], "RPBE": [-0.41, 0.28, 10.1, 10.7, 11.1], "bonds_at_the_saddle": "Ru–O 2.78 Å", "log10_prefactor": 13.1}, {"step": "Ru(acac)3* + H* → Ru(acac)2* + Hacac*", "note": "Its top is the highest of several saddles.", "rev-vdW-DF2": [0.02, 1.47, -2.8, 0.0, 2.0], "r²SCAN+rVV10": [0.21, 1.73, -5.6, -2.3, 0.0], "optB88-vdW": [0.17, 1.42, -2.3, 0.4, 2.4], "RPBE": [0.31, 1.39, -2.0, 0.6, 2.5], "bonds_at_the_saddle": "Ru–O 2.03 Å, O–H 1.39 Å", "log10_prefactor": 12.9}, {"step": "Ru(acac)3* → Ru(acac)3(g)", "rev-vdW-DF2": [5.55, 5.55, -36.2, -25.6, -18.3], "r²SCAN+rVV10": [6.45, 6.45, -45.9, -33.6, -25.0], "optB88-vdW": [5.32, 5.32, -33.7, -23.6, -16.5], "RPBE": [0.76, 0.76, 13.0, 13.1, 13.1], "log10_prefactor": 23.1}], "H2O*": [{"step": "H2O* → H2O(g)", "rev-vdW-DF2": [0.65, 0.65, 8.6, 9.6, 10.3], "r²SCAN+rVV10": [0.78, 0.78, 7.3, 8.5, 9.4], "optB88-vdW": [0.66, 0.66, 8.5, 9.6, 10.2], "RPBE": [0.26, 0.26, 12.8, 13.1, 13.1], "log10_prefactor": 15.4}, {"step": "H2O* + O* → 2 OH*", "values": "as above"}, {"step": "H2O* → OH* + H*", "rev-vdW-DF2": [-0.82, 0.63, 7.2, 8.0, 8.6], "r²SCAN+rVV10": [-0.97, 0.66, 6.9, 7.8, 8.4], "optB88-vdW": [-0.76, 0.68, 6.7, 7.6, 8.3], "RPBE": [-0.52, 0.87, 4.7, 5.9, 6.8], "bonds_at_the_saddle": "O–H 1.27 Å", "log10_prefactor": 13.6}], "acac*": [{"step": "acac* → CH3C(O)CHC(CH2)O* + H*", "rev-vdW-DF2": [-0.56, 0.14, 12.3, 12.4, 12.5], "r²SCAN+rVV10": [-0.64, 0.14, 12.3, 12.4, 12.5], "optB88-vdW": [-0.55, 0.17, 11.9, 12.1, 12.3], "RPBE": [-0.52, 0.17, 12.0, 12.2, 12.3], "bonds_at_the_saddle": "C–H 1.50 Å", "log10_prefactor": 13.7}, {"step": "acac* + H2O* → Hacac* + OH*", "rev-vdW-DF2": [0.05, 0.56, 5.9, 6.9, 7.7], "r²SCAN+rVV10": [0.05, 0.63, 5.2, 6.4, 7.2], "optB88-vdW": [0.02, 0.47, 6.9, 7.8, 8.4], "RPBE": [0.2, 0.6, 5.6, 6.6, 7.4], "bonds_at_the_saddle": "O–H 1.52 Å, O–H 1.03 Å", "log10_prefactor": 11.9}]}, "the_precursor_alone": {"about": "One dose and purge of the precursor on the clean face at 400 °C, in rev-vdW-DF2's simulation.", "gases_given_off_less_taken_up_per_nm2": {"H2(g)": 14, "CO(g)": 9.1, "Ru(acac)3(g)": -1.5, "CO2(g)": 0.1}, "left_on_each_nm2": {"CHCC*": 4.1, "C*": 0.94, "C2*": 0.34}, "one_of_its_routes": "Ru(acac)3(g) → Ru(s) + 3 CHCC* + 6 CO(g) + 9 H2(g)", "steps": [{"step": "Ru(acac)3(g) → Ru(acac)3*", "values": "as above"}, {"step": "Ru(acac)3* → Ru(CH3C(O)CHC(CH2)O)(acac)2* + H*", "values": "as above"}, {"step": "Ru(CH3C(O)CHC(CH2)O)(acac)2* → Ru(acac)2* + CH3C(O)CHC(CH2)O*", "values": "as above"}, {"step": "Ru(acac)2* → Ru(CH3C(O)CHC(CH2)O)(acac)* + H*", "values": "as above"}, {"step": "Ru(CH3C(O)CHC(CH2)O)(acac)* → Ru(acac)* + CH3C(O)CHC(CH2)O*", "values": "as above"}, {"step": "Ru(acac)* → Ru(CH3C(O)CHC(CH2)O)* + H*", "values": "as above"}, {"step": "Ru(CH3C(O)CHC(CH2)O)* → Ru* + CH3C(O)CHC(CH2)O*", "values": "as above"}, {"step": "CH3C(O)CHC(CH2)O* → CH2C(O)CHC(CH2)O* + H*", "times": "3", "values": "as above"}, {"step": "CH2C(O)CHC(CH2)O* → CH2C(O)CHC(CH)O* + H*", "times": "3", "values": "as above"}, {"step": "CH2C(O)CHC(CH)O* → CH2C(O)CHC(C)O* + H*", "times": "3", "values": "as above"}, {"step": "CH2C(O)CHC(C)O* → CH2C(CH)O* + CCO*", "times": "3", "values": "as above"}, {"step": "CH2C(CH)O* → CH2C(C)O* + H*", "times": "3", "values": "as above"}, {"step": "CH2C(C)O* → CCO* + CH2*", "times": "3", "values": "as above"}, {"step": "CCO* → CO* + C*", "times": "6", "values": "as above"}, {"step": "CO* → CO(g)", "times": "6", "rev-vdW-DF2": [2.19, 2.19, -6.9, -2.9, -0.2], "r²SCAN+rVV10": [2.37, 2.37, -8.8, -4.5, -1.5], "optB88-vdW": [2.07, 2.07, -5.6, -1.8, 0.7], "RPBE": [1.63, 1.63, -0.9, 2.0, 4.0], "log10_prefactor": 16.3}, {"step": "CH2* → CH* + H*", "times": "3", "values": "as above"}, {"step": "CH* + C* → CHC*", "times": "3", "values": "as above"}, {"step": "CHC* + C* → CHCC*", "times": "3", "values": "as above"}, {"step": "2 H* → H2*, with no saddle by assumption", "times": "9", "values": "as above"}, {"step": "H2* → H2(g)", "times": "9", "values": "as above"}, {"step": "Ru* → Ru(s)", "values": "as above"}]}, "by_thermodynamics": {"about": "Each reactant's most favourable overall reaction by itself or with the film, whatever its rate, among the calculated solids and this network's gases, by rev-vdW-DF2's free energy at 300 °C.", "Ru(acac)3": {"reaction": "Ru(acac)3(g) → Ru(s) + 27/4 C(s) + 3 CO2(g) + 21/4 CH4(g)", "electronic energy, and free energy at 200, 300 and 400 °C with each gas at 1 bar, in eV": {"rev-vdW-DF2": [-4.47, -9.47, -10.4, -11.32], "r²SCAN+rVV10": [-4.12, -9.11, -10.05, -10.97], "optB88-vdW": [-4.3, -9.3, -10.24, -11.15], "RPBE": [-5.27, -10.27, -11.2, -12.12]}, "agreement": "The functionals agree on the sign at 300 °C, where they differ by up to 1.15 eV, or 11% of its mean size."}, "H2O": "none"}, "decomposition_in_the_gas": {"method": "Single points in Gaussian bases in our DFT code, on PBE0-D3(BJ) structures, for the single steps that a search with the learned potential OrbMol-v2 found likeliest. Saddles have transition-state theory's rates, and bonds that break without one a ceiling, from rejoining at every collision. The rates are for 10 Pa of the vapour in 100 Pa of N2, and are forward ones alone, so less is lost where the products rejoin. Surfaces, chains and routes of several steps aren't counted, and can be far faster. Against 5 measured rates of silanes' and aluminium alkyls' eliminations at high pressure, the rates were off by a mean factor of 18.1 in ωB97M-V, 19.8 in PBE0-D3(BJ) and 86.0 in r²SCAN-D4. As free-energy barriers, in ωB97M-V, 8 differences between them of over 0.2 eV (0.68 on average) were 29% off, and 100% had the right sign. So ωB97M-V missed our pass mark (tenfold, with differences under 50% off and 85% right in sign). No transition metal's rate was checked, nor the slowing at low pressure. These rates aren't in the simulation.", "Ru(acac)3": {"fastest_at_400_°C": "Ru(acac)3 → Ru(CH3C(O)CHCO)(acac)2 + CH3", "log10 of a ceiling on the calculated channels' forward rate per second at 200, 300 and 400 °C": {"ωB97M-V": [-11.2, -6.0, -2.2], "PBE0-D3(BJ)": [-10.8, -5.5, -1.7], "r²SCAN-D4": [-7.6, -3.1, 0.1], "ωB97M(2)": [-9.3, -4.5, -1.1]}}, "H2O": {"fastest_at_400_°C": "H2O → OH + H", "log10 of a ceiling on the calculated channels' forward rate per second at 200, 300 and 400 °C": {"ωB97M-V": [-45.4, -36.0, -29.4], "PBE0-D3(BJ)": [-44.1, -35.0, -28.5], "r²SCAN-D4": [-44.1, -34.9, -28.5], "ωB97M(2)": [-45.7, -36.3, -29.6], "CCSD(T)": [-45.7, -36.3, -29.6]}}}}, "simulated_growth": {"about": "Simulated every 25 °C. Growth is the metal's atoms a nm² in the last cycle, and counts from 0.15. It's unlimited, as in chemical vapour deposition, if it's over 30 or if a dose of the precursor by itself still deposits over a quarter as much after 200 to 1,900 s of it, on the shared steps, which lack any traps or routes that this cycle's add. That deposit may then still be changing, by tenfold or more. What one reactant deposits otherwise is named at about that share, and etching is a net loss of the metal. Such rates assume an endless supply of gas. Self-limited growth needn't be saturated, since the cycle may clear the residues that stop a reactant by itself. A window is where growth is self-limited, the metal's share of the deposit is within 9 at.% of the film's, the precursor doesn't go on depositing with its residues, and no foreign solid is named. One is named only if it's favoured at the end of every dose (in unlimited growth, of the precursor's), among the elements and the incomplete set of compounds, nearly all binary, that were calculated. The face also has to hold over one atom a nm² of each of its foreign elements, even if only in whole ligands, so a solid may be favoured within a window too. Of several, the one that gains most for each of its atoms is named, though another may be more stable. Where the cycles swing, and no solid passes that test in all of them, one that passes it in over half of them is named. All four functionals put every checked deposition from a halide, a carbonyl or RuO4 too far uphill, by about half of its enthalpy's mean size, so a lack of growth, or etching, may be false even where they agree.", "doubt": "As the precursor lands, a ligand already lets go of much of its hold on the metal, so its binding includes that, and its first barriers aren't those of the whole molecule. Whether a search finds such a form is partly chance, and can make similar precursors' binding differ by over 2 eV. The precursor's carbon has no sink in the model's main runs, so any that stays shuts the face, and limits the growth by assumption. A lack of deposition by the precursor alone, or a window's upper end, is therefore no sign that it's stable. In the other limit, if its carbon can also become graphite with no barrier, which may be too easy, the precursor alone first goes on depositing at 175 °C in rev-vdW-DF2. Only bare C atoms and chains become graphite, so any other fragments can jam the face, and delay that by over 100 K. Whether rev-vdW-DF2 has a window rests on which adsorbates are assumed to crowd each other.", "rev-vdW-DF2": {"outcomes": {"50 to 200 °C": "no growth of Ru, with solid C favoured", "225 to 250 °C": "self-limited growth, with solid C favoured", "275 to 650 °C": "self-limited growth"}, "°C": [100, 150, 200, 250, 300, 350, 400], "Ru in a cycle": [0, 0.011, 0.1, 0.99, 1.9, 2.1, 2.4], "Ru from the precursor alone, with no sink for its carbon": [0, 0.0075, 0.0053, 0, 0, 0, 0], "Ru from the precursor alone, if its residues can form solids, and its carbon graphite, with no barrier": [0, 0.069, 2.0, 38, 460, 3300, 20000], "C left in broken ligands by its first dose": [8.0, 9.6, 17, 16, 15, 15, 14], "at_200_°C_where_the_cycles_give_no_growth": {"left_on_each_nm2": {"O*": 9.3, "CHCC*": 4.6, "C*": 0.56, "H*": 0.15}, "most_limiting_step": "C* + O* → CO*, in the dose and purge of H2O. Its barrier on the bare face is 2.29 eV. Made ten times faster both ways, it raises the growth a few cycles later from 0.1 to 0.29, the most of 24 tried that pile up no residue. Over the last 20 of 200 more cycles the mean growth is 0.29 with that haste, and 0.1 without."}}, "r²SCAN+rVV10": {"outcomes": {"50 to 200 °C": "no growth of Ru, with solid C favoured", "225 to 250 °C": "self-limited growth, with solid C favoured", "275 to 650 °C": "self-limited growth"}, "°C": [100, 150, 200, 250, 300, 350, 400], "Ru in a cycle": [0, 0.0091, 0.029, 0.69, 1.5, 2.0, 2.2], "Ru from the precursor alone, with no sink for its carbon": [0, 0, 0, 0, 0, 0, 0], "Ru from the precursor alone, if its residues can form solids, and its carbon graphite, with no barrier": [0, 0.0056, 0.33, 5.3, 81, 720, 4800], "C left in broken ligands by its first dose": [6.1, 9.1, 11, 17, 14, 16, 15], "at_200_°C_where_the_cycles_give_no_growth": {"left_on_each_nm2": {"O*": 9.6, "CHCC*": 5.0, "H*": 2.7, "C*": 0.24}, "most_limiting_step": "CH* + O* → HCO*, in the dose and purge of H2O. Its barrier on the bare face is 2.04 eV. Made ten times faster both ways, it raises the growth a few cycles later from 0.029 to 0.086, the most of 24 tried that pile up no residue. Over the last 20 of 200 more cycles the mean growth is 0.11 with that haste, and 0.029 without."}}, "optB88-vdW": {"outcomes": {"50 to 125 °C": "no growth of Ru, with solid C favoured", "150 to 225 °C": "self-limited growth, with solid C favoured", "250 to 650 °C": "self-limited growth"}, "°C": [100, 150, 200, 250, 300, 350, 400], "Ru in a cycle": [0, 0.15, 0.38, 1.3, 2.0, 2.2, 2.5], "Ru from the precursor alone, with no sink for its carbon": [0, 0, 0.0063, 0, 0, 0, 0], "Ru from the precursor alone, if its residues can form solids, and its carbon graphite, with no barrier": [0, 0.14, 2.0, 29, 380, 1600, 7700], "still_changing_in_the_last_cycle": "150 °C", "C left in broken ligands by its first dose": [8.0, 10, 17, 16, 16, 15, 15], "at_125_°C_where_the_cycles_give_no_growth": {"left_on_each_nm2": {"O*": 9.3, "CHCC*": 0.85, "H*": 0.84, "CH*": 0.8}, "most_limiting_step": "Ru(CH3C(O)CHC(CH2)O)(acac)* → Ru(acac)* + CH3C(O)CHC(CH2)O*, in the dose and purge of H2O. Its barrier on the bare face is 1.46 eV. Made ten times faster both ways, it raises the growth a few cycles later from 0.051 to 0.1, the most of 21 tried that pile up no residue. Over the last 20 of 200 more cycles the mean growth is 0.089 with that haste, and 0.051 without."}}, "RPBE": {"outcomes": {"50 °C": "no growth of Ru, with solid C favoured", "75 to 650 °C": "no growth of Ru"}, "°C": [100, 150, 200, 250, 300, 350, 400], "Ru in a cycle": [0, 0, 0, 0, 0.0056, 0.026, 0.097], "Ru from the precursor alone, with no sink for its carbon": [0, 0, 0, 0, 0, 0, 0], "Ru from the precursor alone, if its residues can form solids, and its carbon graphite, with no barrier": [0, 0, 0, 0, 0, 0, 0], "C left in broken ligands by its first dose": [4.8, 2.5, 1.2, 1.2, 1.2, 1.2, 1.1], "at_400_°C_where_the_cycles_give_no_growth": {"left_on_each_nm2": {"O*": 7.0, "C*": 0.34}, "most_limiting_step": "C* + O* → CO*, in the dose and purge of H2O. Its barrier on the bare face is 2.25 eV. Made ten times faster both ways, it raises the growth a few cycles later from 0.097 to 0.17, the most of 25 tried that pile up no residue. Over the last 20 of 200 more cycles the mean growth is 0.17 with that haste, and 0.097 without."}}, "rev-vdW-DF2, if every adsorbate crowds every other": {"50 to 425 °C": "no growth of Ru, with solid C favoured", "450 to 500 °C": "self-limited growth, with solid C favoured", "525 °C": "no growth of Ru, with solid RuO2 favoured", "550 to 650 °C": "no growth of Ru"}}, "one_simulated_cycle": {"about": "Cycle 3 of rev-vdW-DF2's simulation at 350 °C, on each nm². Only the largest amounts are given.", "doses": [{"dose": "Ru(acac)3", "gases_given_off_less_taken_up": {"H2(g)": 20, "CO(g)": 16, "CO2(g)": 2.9, "Ru(acac)3(g)": -2.1, "H2O(g)": 0.41}, "left_after_its_purge": {"CHCC*": 3.7, "C*": 1.5, "O*": 0.92}}, {"dose": "H2O", "gases_given_off_less_taken_up": {"H2(g)": 36, "H2O(g)": -34, "CO2(g)": 12, "CO(g)": 0.97}, "left_after_its_purge": {"O*": 11}}]}, "simulated_window_up_to_400_°C": {"rev-vdW-DF2": "275 to 400 °C", "r²SCAN+rVV10": "275 to 400 °C", "optB88-vdW": "250 to 400 °C", "RPBE": "none", "agreement": "The functionals disagree on whether there is one.", "rev-vdW-DF2, if every adsorbate crowds every other": "none", "what the precursor's own deposition leaves of each window if its carbon can also become graphite with no barrier": {"rev-vdW-DF2": "none", "r²SCAN+rVV10": "none", "optB88-vdW": "none"}, "caveat": "Within rev-vdW-DF2's window, a long dose of the precursor by itself favours solid C. It might go on decomposing on that solid, which the model can't show, so a real window may end far lower.", "solids_within_a_cycle": "At 350 °C rev-vdW-DF2 favours solid C after Ru(acac)3, by 0.57 eV an atom; and RuO2 after H2O, by 0.14 eV an atom. The model keeps such atoms on top, for another dose to remove, so a real film may be less pure, or that solid.", "self-limited growth, without the window's other conditions": {"rev-vdW-DF2": "225 to 400 °C", "r²SCAN+rVV10": "225 to 400 °C", "optB88-vdW": "150 to 400 °C", "RPBE": "none"}}}